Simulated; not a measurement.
{"material": "Fm-3m Ag(111) on P6₃/mmc Zr₂InN(0001)", "family": "joints between two conductors", "design": {"substrate": "Zr2InN", "film": "Ag", "fit": 1}, "method": "One abrupt interface between two stoichiometric slabs in vacuum, at 0 K, with the film strained to the substrate. Indices are on the axes of each space group's standard setting. Each crystal was relaxed beforehand in r²SCAN+rVV10 in VASP. The learned potential PET-MAD ranked its faces and endings, and with D3 chose the arrangement, and but for magnetic metals and some other magnets set the film's thinning and inner displacements and each slab's far face, which DFT holds as they are. r²SCAN+rVV10 in our DFT code (PAW, 480 eV, dipole correction) relaxed up to 6 Å on each side of the interface, and the same atoms of each slab alone, for up to three pairs of endings. The values are those of the pair with the highest work of separation less the cost of its two cuts, which is the potential's less what the bare slabs gain in DFT.", "check_against_measurements": {"summary": "The works were compared with published values for 30 pairs. The 6 pairs of solid elements, whose values rest on estimated surface energies, were 0.27 J/m² off (root mean square), but the 24 of a metal on a carbide, nitride or boride, mostly measured as liquid drops and then raised by 28% (the median by which the solid metals' calculated surface energies exceed their liquids' measured surface tensions), were 1.3 J/m² too high on average, and their differences hardly beat predicting none (1.15 against 1.26 J/m²). The work functions of 41 faces, nearly all of elements, were 0.31 eV off, and 0.11 eV too low on average. Works between other compounds, and the distance, are unchecked. About a fifth of the library was added after this comparison: most of its magnets, ordered alloys and semimetals, every crystal of over 24 atoms, and those with Pr, Nd or a noble gas.", "properties": {"work of separation": {"bar": "missed, with an error in a change of 1.18 J/m², against a bar of 0.45 and 1.44 for predicting no change", "least_change_taken_as_resolved": "1.45 J/m²"}, "contact potential": {"bar": "missed, with an error in a change of 0.41 eV, against a bar of 0.30 and 0.82 for predicting no change", "least_change_taken_as_resolved": "0.45 eV"}}}, "warnings": ["Nothing tests how far the two crystals would react in time, or whether this interface could be grown. Other faces, endings or oxygen contents can give very different values."], "substrate": {"formula": "Zr2InN", "space_group": "P6_3/mmc", "lattice_lengths_A": [3.285, 3.285, 14.876], "face": "(0001)", "cells_in_the_ending": 1, "outer_planes_before_relaxing": "Zr, N at 1.3 Å, Zr at 2.5 Å", "on_the_relaxed_bare_face": "each element's outermost atom lies at a depth of 0.0 Å for Zr, 1.2 Å for N and 4.9 Å for In", "bare_work_function_eV": 4.58}, "film": {"formula": "Ag", "space_group": "Fm-3m", "lattice_lengths_A": [4.083, 4.083, 4.083], "face": "(111)", "cells_in_the_ending": 1, "outer_planes_before_relaxing": "Ag, Ag at 2.4 Å", "note": "The lattice lengths are the unstrained crystal's, and the bare levels the strained film's.", "bare_work_function_eV": 4.58}, "fit": "4 cells of Ag(111) on 3 of Zr₂InN(0001), with [1-10] along [1-100], in 28.0 Å² and 44 atoms; the film is strained by −1.4% and −1.4% in the plane and +1.3% along its normal", "values": {"work_of_separation_J_per_m2": 3.11, "shortest_distance_across_A": 2.77, "contact_potential_eV": 0.0}, "standard_errors": {}, "definitions": {"work_of_separation_J_per_m2": "The energy to part the interface into two relaxed slabs, with the film still strained.", "shortest_distance_across_A": "The shortest distance between an atom of the substrate and one of the film.", "contact_potential_eV": "The film's work function less the substrate's, on the bare faces that join."}, "search": ["the learned potential PET-MAD, with D3's dispersion, relaxed 32 placings of 2 pairs of endings, and has a work of separation of 3.11 J/m² for this one", "Zr₂InN ends, before relaxing and in one cell of its face, in Zr, N at 1.3 Å, Zr at 2.5 Å"], "other_endings": ["in the same DFT with Zr₂InN ending in In, Zr at 2.5 Å, which ranks 1.00 J/m² behind: contact potential +0.54 eV and work of separation 2.12 J/m², with a bare work function of 4.04 eV for Zr₂InN and Ag–In nearest across (its joined cell's furthest atom, of Ag, moved 0.13 Å)"], "bonding": "shortest distance across 2.77 Å (Ag–Zr, the film's atom first); contacts within 1.17 times their covalent radii and 0.7 Å of both atoms' shortest: Ag–Zr 32.1 per nm² at 2.77–3.35 Å", "structure": {"cell_A": [[0.0, 5.69, 0.0], [-4.928, -2.845, 0.0], [0.0, 0.0, 38.4]], "symbols": "In Zr N Zr In Zr N Zr In Zr N Zr In Zr N Zr In Zr N Zr In Zr N Zr Ag Ag Ag Ag Ag Ag Ag Ag Ag Ag Ag Ag Ag Ag Ag Ag Ag Ag Ag Ag", "substrate_atoms": 24, "positions_from_the_learned_potential_A": [[-3.29, 1.89, 6.96], [-1.65, 0.95, 9.46], [-3.29, -0.0, 10.68], [-3.29, 1.9, 11.95], [-1.64, 0.95, 14.42], [-3.28, 1.89, 16.87], [-3.26, 0.0, 18.11], [-1.6, 0.98, 19.33], [-0.0, 1.89, 6.96], [-3.29, -1.9, 9.46], [-0.0, 5.69, 10.68], [-0.0, 1.9, 11.95], [-3.29, -1.9, 14.42], [-4.91, -0.95, 16.86], [-4.92, 2.83, 18.09], [-3.29, -1.9, 19.33], [-1.65, 4.73, 6.96], [-0.0, 3.79, 9.46], [-1.64, 2.84, 10.68], [-1.64, 4.74, 11.95], [-0.0, 3.79, 14.42], [-1.64, 4.74, 16.87], [-1.64, 2.84, 18.06], [-0.01, 3.75, 19.34], [-3.63, 0.47, 31.44], [-4.45, -0.96, 29.05], [-2.81, -0.95, 26.67], [-3.65, 0.47, 24.31], [-4.5, -0.94, 21.8], [-3.63, 3.31, 31.44], [-4.45, 1.89, 29.05], [-2.81, 1.89, 26.67], [-3.62, 3.34, 24.27], [-4.39, 1.99, 21.89], [-1.17, 1.89, 31.44], [-1.99, 0.46, 29.05], [-0.35, 0.47, 26.67], [-1.17, 1.88, 24.28], [-2.06, 0.36, 22.0], [-1.17, 4.73, 31.44], [-1.99, 3.31, 29.05], [-0.35, 3.31, 26.67], [-1.15, 4.72, 24.31], [-1.92, 3.28, 21.82]], "relaxed_positions_A": [[-3.29, 1.89, 6.96], [-1.65, 0.95, 9.46], [-3.29, -0.0, 10.68], [-3.29, 1.9, 11.95], [-1.64, 0.95, 14.42], [-3.28, 1.9, 16.89], [-3.26, 0.01, 18.14], [-1.6, 1.0, 19.37], [-0.0, 1.89, 6.96], [-3.29, -1.9, 9.46], [-0.0, 5.69, 10.68], [0.0, 1.9, 11.95], [-3.29, -1.9, 14.42], [-4.91, -0.95, 16.87], [-4.93, 2.84, 18.13], [-3.29, -1.89, 19.33], [-1.65, 4.73, 6.96], [-0.0, 3.79, 9.46], [-1.64, 2.84, 10.68], [-1.64, 4.74, 11.95], [0.0, 3.79, 14.42], [-1.63, 4.75, 16.89], [-1.63, 2.85, 18.1], [-0.0, 3.76, 19.36], [-3.65, 0.44, 31.45], [-4.47, -0.99, 29.06], [-2.83, -0.98, 26.68], [-3.67, 0.45, 24.32], [-4.52, -0.94, 21.79], [-3.65, 3.28, 31.45], [-4.47, 1.86, 29.06], [-2.83, 1.86, 26.68], [-3.63, 3.32, 24.29], [-4.4, 1.99, 21.9], [-1.19, 1.86, 31.45], [-2.01, 0.43, 29.06], [-0.37, 0.44, 26.68], [-1.18, 1.87, 24.29], [-2.08, 0.34, 22.02], [-1.19, 4.71, 31.45], [-2.01, 3.28, 29.06], [-0.37, 3.28, 26.68], [-1.16, 4.7, 24.32], [-1.92, 3.27, 21.81]], "largest_force_eV_per_A": 0.034}, "run_times": ["structure search with the learned potential PET-MAD and D3 (44 atoms): 56 s on 16 vCPUs (Intel Xeon).", "r²SCAN+rVV10 relaxation of a slab in our DFT code, 5 runs (20 to 44 atoms): 17 to 74 s each on 16 vCPUs (AMD EPYC).", "r²SCAN+rVV10 single point of a slab in our DFT code, 5 runs (20 to 44 atoms): 25 to 259 s each on 16 vCPUs (AMD EPYC, Intel Xeon)."]}